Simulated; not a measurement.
{"formula": "Ba2MgBi2", "space_group": "Ibam", "property": "effective masses", "method": {"name": "r²SCAN+rVV10 without spin–orbit coupling or phonons, as the bare bands' conductivity masses, averaged over each edge's carriers at 300 K", "program": "The DFT code and BoltzTraP2 26.3.1", "known_error": "In our tests on two lead chalcogenides, of whose gaps spin–orbit coupling takes much, masses without it were about four times the measured ones or more."}, "notes": ["A carrier's mass is the harmonic mean over directions.", "The distance to the next band is the least at one k-point, among the states within 0.1 eV of the edge.", "Coordinates of k are in the reciprocal axes of the conventional cell.", "The remaining notes are on the crystal's structure and ground state.", "The ground state's two gaps alone don't show whether spin–orbit coupling has inverted the bands.", "Without spin–orbit coupling, the gap in r²SCAN+rVV10 of a compound of Pb, Bi or Po can be far wider than the real one, as it is in PbTe and Bi₂Te₃.", "With spin–orbit coupling a gap in r²SCAN+rVV10 is usually too narrow, unless the bands are inverted, so it needn't be nearer the real one than the gap without."], "caution": "Some of these results are doubtful; see the notes after them.", "structure": {"cell": {"a": 7.52, "b": 14.541, "c": 7.16}, "sites": [["Ba", "8j", 0.191, 0.3597, 0], ["Mg", "4a", 0, 0, 0.25], ["Bi", "8j", 0.2161, 0.1145, 0]], "relaxed_in": "r²SCAN+rVV10", "starting_structure": "a guess, made by putting other elements into another crystal's structure, and relaxing or resizing it with learned potentials"}, "values": {"electron_mass_mₑ": 0.45, "electron_masses_by_direction_mₑ": {"along c": 0.28, "along b": 0.42, "along a": 1.4}, "electron_density_of_states_mass_mₑ": 0.53, "effective_density_of_conduction_states_at_300_K_per_cm3": 9.8e+18, "conduction_bottom_at": "zone-boundary point k = (0, 1, 0)", "distance_to_the_next_conduction_band_eV": 0.03, "hole_mass_mₑ": 0.49, "hole_masses_by_direction_mₑ": {"along c": 0.35, "along b": 0.43, "along a": 1.1}, "hole_density_of_states_mass_mₑ": 0.7, "effective_density_of_valence_states_at_300_K_per_cm3": 1.5e+19, "valence_top_at": "zone-boundary point k = (0, 1, 0)", "distance_to_the_next_valence_band_eV": 0.0}, "ground_state": {"method": "r²SCAN+rVV10", "program": "dft", "energy_above_hull_meV_per_atom": 0, "magnetic_order": "none"}, "notes_on_the_results": {"notes": ["Spin–orbit coupling, which is left out, takes much of HSE06's gap, so the real masses may be far from these, and even several times lighter.", "Spin–orbit coupling may invert these bands, which would make these masses false.", "With spin–orbit coupling the valence top is at Γ, so the holes' masses may differ from these."]}, "run_times": {"this_property": ["r²SCAN+rVV10 single point with band energies, 6 runs (10 atoms, 72 k-points): from 6 s (bands at 30 k-points) to 25 s (bands at 320 k-points) on 16 vCPUs (AMD EPYC), summing to 1.7 min.", "BoltzTraP2, band interpolation and Boltzmann transport (10 atoms, 6 bands, 647 irreducible k-points): 12 s on 4 vCPUs (AMD EPYC).", "Together these used 28 vCPU-minutes."]}}